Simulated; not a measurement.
{"material": "amorphous B₀.₅Si₀.₅O₀.₃₉N₀.₉₁ on GaN", "family": "amorphous insulators on GaN and silicon carbide", "design": {"channel": "GaN", "host": "Si", "guest": "B", "share": 0.5, "nitrogen": 0.7}, "what": "one periodic stack of amorphous B₀.₅Si₀.₅O₀.₃₉N₀.₉₁ and GaN(0001), with two interfaces", "formula": "Ga120B31H18N181O26Si31", "method": "Quenched from the melt with the learned potential PET-MAD, and partly relaxed in r²SCAN with the channel's inner planes held. The barriers use this stack's line-up, HSE06 edges for the channel, and dielectric-dependent PBE0 edges for the vibrating glass. The channel is two mirrored halves, whose backs are capped with hydrogen and face each other across a gap.", "check_against_measurements": {"summary": "Barriers for holes were compared with 18 photoemission values from three groups, mostly of simple oxides on GaN. A change of insulator within one group's values was 0.63 eV off, against 1.03 eV for predicting no change, but among the metal oxides alone it was hardly better than predicting no change. Barriers for electrons failed the same check (1.6 eV off, no better than no change), and oxynitrides, the interface's own dipole and the other properties are unchecked.", "properties": {"barrier for holes": {"bar": "missed, with an error in a change of 0.63 eV, where 0.5 was allowed and predicting no change gives 1.03", "least_change_taken_as_resolved": "0.65 eV"}}, "failed": {"barrier for electrons": "an error in a change of 1.63 eV, against a bar of 0.50 and 1.60 for predicting no change"}}, "known_limit": "Against 12 measured cases on GaN and SiC, ten of this method's conduction edges were within about 0.8 eV, as often high as low. MgO's was about 3 eV too low, and that of an oxide of Al and Ti 1.5 eV too high. So a change in the barrier for electrons between insulators was no better than predicting none.", "caveats": ["By our own rule, a cell is partly crystallised if its cations' strongest Bragg peak is over half a perfect crystal's. Glassy ones have 0.15 to 0.4 of it, and some lie between.", "The hybrid's gaps of these glasses can miss those of real films by about 2 eV either way. Silica's is 9.9 eV against a measured 8.9 (Afanas'ev and Stesmans, 2000), and MgO's barriers on GaN are 2.3 eV for holes and 0.1 for electrons, against a measured 1.2 and 2.8 (Supardan and colleagues, 2019)."], "against_photoemission": "This very pair wasn't compared. In the check's Si₃N₄ on GaN, the barrier for holes is 0.53 eV above one group's measured value. Nitrogen moves the valence edge, and this design may miss by another amount.", "quench_ps": 13.8, "partly_crystallised": false, "strongest_bragg_peak_of_the_cations": 0.174, "barriers_ev": {"electrons": 3.815, "holes": -0.748}, "r2scan_gap_at_one_k_point_ev": 0.1, "largest_force_left_ev_angstrom": 0.093, "structure_from_learned_potential": {"lattice_angstrom": [[9.567, 5.524, 0.0], [-9.567, 5.524, 0.0], [0.0, 0.0, 47.867]], "sites_fractional": [["Ga", 0.0038, 0.4946, 0.5877], ["Ga", 0.1673, 0.8335, 0.5837], ["Ga", 0.0033, 0.005, 0.5859], ["Ga", 0.164, 0.33, 0.5861], ["Ga", 0.3362, 0.6684, 0.5804], ["Ga", 0.3333, 0.1683, 0.5836], ["Ga", 0.5145, 0.5, 0.5885], ["Ga", 0.6735, 0.8297, 0.5845], ["Ga", 0.4934, 0.9866, 0.587], ["Ga", 0.6634, 0.3252, 0.5875], ["Ga", 0.8368, 0.6603, 0.5846], ["Ga", 0.8308, 0.1633, 0.584], ["N", 0.1674, 0.6634, 0.5713], ["N", 0.3358, 0.0017, 0.5725], ["N", 0.1672, 0.1681, 0.5713], ["N", 0.3385, 0.4984, 0.5758], ["N", 0.5065, 0.8298, 0.5714], ["N", 0.5015, 0.332, 0.5726], ["N", 0.6729, 0.6644, 0.5712], ["N", 0.8362, 0.0015, 0.5727], ["N", 0.6613, 0.1564, 0.5745], ["N", 0.8359, 0.4916, 0.5728], ["N", 0.9984, 0.8355, 0.573], ["N", 0.9974, 0.3289, 0.5726], ["Ga", 0.1654, 0.6657, 0.5307], ["Ga", 0.334, 0.0005, 0.5315], ["Ga", 0.1665, 0.1667, 0.531], ["Ga", 0.3348, 0.4985, 0.5321], ["Ga", 0.5019, 0.8342, 0.5307], ["Ga", 0.5009, 0.334, 0.5318], ["Ga", 0.6673, 0.6659, 0.5312], ["Ga", 0.834, 0.0001, 0.5313], ["Ga", 0.6654, 0.1658, 0.5321], ["Ga", 0.8337, 0.4985, 0.5321], ["Ga", 0.9989, 0.8336, 0.5316], ["Ga", 0.9999, 0.3337, 0.5314], ["N", 0.0, 0.5, 0.5185], ["N", 0.1667, 0.8333, 0.5185], ["N", 0.0, 0.0, 0.5185], ["N", 0.1667, 0.3333, 0.5185], ["N", 0.3333, 0.6667, 0.5185], ["N", 0.3333, 0.1667, 0.5185], ["N", 0.5, 0.5, 0.5185], ["N", 0.6667, 0.8333, 0.5185], ["N", 0.5, 0.0, 0.5185], ["N", 0.6667, 0.3333, 0.5185], ["N", 0.8333, 0.6667, 0.5185], ["N", 0.8333, 0.1667, 0.5185], ["Ga", 0.0, 0.5, 0.4776], ["Ga", 0.1667, 0.8333, 0.4776], ["Ga", 0.0, 0.0, 0.4776], ["Ga", 0.1667, 0.3333, 0.4776], ["Ga", 0.3333, 0.6667, 0.4776], ["Ga", 0.3333, 0.1667, 0.4776], ["Ga", 0.5, 0.5, 0.4776], ["Ga", 0.6667, 0.8333, 0.4776], ["Ga", 0.5, 0.0, 0.4776], ["Ga", 0.6667, 0.3333, 0.4776], ["Ga", 0.8333, 0.6667, 0.4776], ["Ga", 0.8333, 0.1667, 0.4776], ["N", 0.1667, 0.6667, 0.4643], ["N", 0.3333, 1.0, 0.4643], ["N", 0.1667, 0.1667, 0.4643], ["N", 0.3333, 0.5, 0.4643], ["N", 0.5, 0.8333, 0.4643], ["N", 0.5, 0.3333, 0.4643], ["N", 0.6667, 0.6667, 0.4643], ["N", 0.8333, 1.0, 0.4643], ["N", 0.6667, 0.1667, 0.4643], ["N", 0.8333, 0.5, 0.4643], ["N", 0.0, 0.8333, 0.4643], ["N", 1.0, 0.3333, 0.4643], ["Ga", 0.1667, 0.6667, 0.4234], ["Ga", 0.3333, 1.0, 0.4234], ["Ga", 0.1667, 0.1667, 0.4234], ["Ga", 0.3333, 0.5, 0.4234], ["Ga", 0.5, 0.8333, 0.4234], ["Ga", 0.5, 0.3333, 0.4234], ["Ga", 0.6667, 0.6667, 0.4234], ["Ga", 0.8333, 1.0, 0.4234], ["Ga", 0.6667, 0.1667, 0.4234], ["Ga", 0.8333, 0.5, 0.4234], ["Ga", 0.0, 0.8333, 0.4234], ["Ga", 1.0, 0.3333, 0.4234], ["N", 0.0, 0.5, 0.41], ["N", 0.1667, 0.8333, 0.41], ["N", 0.0, 0.0, 0.41], ["N", 0.1667, 0.3333, 0.41], ["N", 0.3333, 0.6667, 0.41], ["N", 0.3333, 0.1667, 0.41], ["N", 0.5, 0.5, 0.41], ["N", 0.6667, 0.8333, 0.41], ["N", 0.5, 0.0, 0.41], ["N", 0.6667, 0.3333, 0.41], ["N", 0.8333, 0.6667, 0.41], ["N", 0.8333, 0.1667, 0.41], ["Ga", 0.0, 0.5, 0.3691], ["Ga", 0.1667, 0.8333, 0.3691], ["Ga", 0.0, 0.0, 0.3691], ["Ga", 0.1667, 0.3333, 0.3691], ["Ga", 0.3333, 0.6667, 0.3691], ["Ga", 0.3333, 0.1667, 0.3691], ["Ga", 0.5, 0.5, 0.3691], ["Ga", 0.6667, 0.8333, 0.3691], ["Ga", 0.5, 0.0, 0.3691], ["Ga", 0.6667, 0.3333, 0.3691], ["Ga", 0.8333, 0.6667, 0.3691], ["Ga", 0.8333, 0.1667, 0.3691], ["N", 0.1667, 0.6667, 0.3557], ["N", 0.3333, 1.0, 0.3557], ["N", 0.1667, 0.1667, 0.3557], ["N", 0.3333, 0.5, 0.3557], ["N", 0.5, 0.8333, 0.3557], ["N", 0.5, 0.3333, 0.3557], ["N", 0.6667, 0.6667, 0.3557], ["N", 0.8333, 1.0, 0.3557], ["N", 0.6667, 0.1667, 0.3557], ["N", 0.8333, 0.5, 0.3557], ["N", 0.0, 0.8333, 0.3557], ["N", 1.0, 0.3333, 0.3557], ["H", 0.3333, 1.0, 0.3344], ["H", 0.1667, 0.1667, 0.3344], ["H", 0.3333, 0.5, 0.3344], ["H", 0.5, 0.8333, 0.3344], ["H", 0.6667, 0.6667, 0.3344], ["H", 0.6667, 0.1667, 0.3344], ["H", 0.8333, 0.5, 0.3344], ["H", 0.0, 0.8333, 0.3344], ["H", 1.0, 0.3333, 0.3344], ["Ga", 0.9988, 0.4944, 0.9983], ["Ga", 0.1677, 0.8326, 1.0], ["Ga", 0.999, 0.9971, 0.0004], ["Ga", 0.1625, 0.333, 0.0007], ["Ga", 0.3325, 0.669, 0.0046], ["Ga", 0.3343, 0.1681, 0.0015], ["Ga", 0.5014, 0.51, 0.0023], ["Ga", 0.6716, 0.8454, 0.9978], ["Ga", 0.5008, 0.0039, 0.0008], ["Ga", 0.6641, 0.3298, 0.9988], ["Ga", 0.8233, 0.6576, 0.9984], ["Ga", 0.8409, 0.1707, 0.0045], ["N", 0.165, 0.6663, 0.0132], ["N", 0.3328, 0.0021, 0.015], ["N", 0.1661, 0.1671, 0.0125], ["N", 0.3339, 0.5028, 0.0142], ["N", 0.5008, 0.8355, 0.0123], ["N", 0.4989, 0.339, 0.0122], ["N", 0.6664, 0.6761, 0.0128], ["N", 0.8361, 0.9975, 0.0149], ["N", 0.6686, 0.1668, 0.0142], ["N", 0.8336, 0.4963, 0.0124], ["N", 0.9947, 0.8258, 0.0119], ["N", 0.0047, 0.3391, 0.0157], ["Ga", 0.165, 0.6664, 0.0546], ["Ga", 0.3331, 0.9998, 0.055], ["Ga", 0.1662, 0.1666, 0.0543], ["Ga", 0.3333, 0.4996, 0.0553], ["Ga", 0.5018, 0.8348, 0.0545], ["Ga", 0.5005, 0.3338, 0.0544], ["Ga", 0.6681, 0.6693, 0.0541], ["Ga", 0.8336, 0.9987, 0.0551], ["Ga", 0.6667, 0.1671, 0.0547], ["Ga", 0.8339, 0.4995, 0.0535], ["Ga", 0.999, 0.8317, 0.0536], ["Ga", 0.001, 0.3351, 0.0554], ["N", 0.0, 0.5, 0.0676], ["N", 0.1667, 0.8333, 0.0676], ["N", 0.0, 0.0, 0.0676], ["N", 0.1667, 0.3333, 0.0676], ["N", 0.3333, 0.6667, 0.0676], ["N", 0.3333, 0.1667, 0.0676], ["N", 0.5, 0.5, 0.0676], ["N", 0.6667, 0.8333, 0.0676], ["N", 0.5, 0.0, 0.0676], ["N", 0.6667, 0.3333, 0.0676], ["N", 0.8333, 0.6667, 0.0676], ["N", 0.8333, 0.1667, 0.0676], ["Ga", 0.0, 0.5, 0.1085], ["Ga", 0.1667, 0.8333, 0.1085], ["Ga", 0.0, 0.0, 0.1085], ["Ga", 0.1667, 0.3333, 0.1085], ["Ga", 0.3333, 0.6667, 0.1085], ["Ga", 0.3333, 0.1667, 0.1085], ["Ga", 0.5, 0.5, 0.1085], ["Ga", 0.6667, 0.8333, 0.1085], ["Ga", 0.5, 0.0, 0.1085], ["Ga", 0.6667, 0.3333, 0.1085], ["Ga", 0.8333, 0.6667, 0.1085], ["Ga", 0.8333, 0.1667, 0.1085], ["N", 0.1667, 0.6667, 0.1219], ["N", 0.3333, 1.0, 0.1219], ["N", 0.1667, 0.1667, 0.1219], ["N", 0.3333, 0.5, 0.1219], ["N", 0.5, 0.8333, 0.1219], ["N", 0.5, 0.3333, 0.1219], ["N", 0.6667, 0.6667, 0.1219], ["N", 0.8333, 1.0, 0.1219], ["N", 0.6667, 0.1667, 0.1219], ["N", 0.8333, 0.5, 0.1219], ["N", 0.0, 0.8333, 0.1219], ["N", 1.0, 0.3333, 0.1219], ["Ga", 0.1667, 0.6667, 0.1628], ["Ga", 0.3333, 1.0, 0.1628], ["Ga", 0.1667, 0.1667, 0.1628], ["Ga", 0.3333, 0.5, 0.1628], ["Ga", 0.5, 0.8333, 0.1628], ["Ga", 0.5, 0.3333, 0.1628], ["Ga", 0.6667, 0.6667, 0.1628], ["Ga", 0.8333, 1.0, 0.1628], ["Ga", 0.6667, 0.1667, 0.1628], ["Ga", 0.8333, 0.5, 0.1628], ["Ga", 0.0, 0.8333, 0.1628], ["Ga", 1.0, 0.3333, 0.1628], ["N", 0.0, 0.5, 0.1761], ["N", 0.1667, 0.8333, 0.1761], ["N", 0.0, 0.0, 0.1761], ["N", 0.1667, 0.3333, 0.1761], ["N", 0.3333, 0.6667, 0.1761], ["N", 0.3333, 0.1667, 0.1761], ["N", 0.5, 0.5, 0.1761], ["N", 0.6667, 0.8333, 0.1761], ["N", 0.5, 0.0, 0.1761], ["N", 0.6667, 0.3333, 0.1761], ["N", 0.8333, 0.6667, 0.1761], ["N", 0.8333, 0.1667, 0.1761], ["Ga", 0.0, 0.5, 0.217], ["Ga", 0.1667, 0.8333, 0.217], ["Ga", 0.0, 0.0, 0.217], ["Ga", 0.1667, 0.3333, 0.217], ["Ga", 0.3333, 0.6667, 0.217], ["Ga", 0.3333, 0.1667, 0.217], ["Ga", 0.5, 0.5, 0.217], ["Ga", 0.6667, 0.8333, 0.217], ["Ga", 0.5, 0.0, 0.217], ["Ga", 0.6667, 0.3333, 0.217], ["Ga", 0.8333, 0.6667, 0.217], ["Ga", 0.8333, 0.1667, 0.217], ["N", 0.1667, 0.6667, 0.2304], ["N", 0.3333, 1.0, 0.2304], ["N", 0.1667, 0.1667, 0.2304], ["N", 0.3333, 0.5, 0.2304], ["N", 0.5, 0.8333, 0.2304], ["N", 0.5, 0.3333, 0.2304], ["N", 0.6667, 0.6667, 0.2304], ["N", 0.8333, 1.0, 0.2304], ["N", 0.6667, 0.1667, 0.2304], ["N", 0.8333, 0.5, 0.2304], ["N", 0.0, 0.8333, 0.2304], ["N", 1.0, 0.3333, 0.2304], ["H", 0.3333, 1.0, 0.2517], ["H", 0.1667, 0.1667, 0.2517], ["H", 0.3333, 0.5, 0.2517], ["H", 0.5, 0.8333, 0.2517], ["H", 0.6667, 0.6667, 0.2517], ["H", 0.6667, 0.1667, 0.2517], ["H", 0.8333, 0.5, 0.2517], ["H", 0.0, 0.8333, 0.2517], ["H", 1.0, 0.3333, 0.2517], ["Si", 0.2462, 0.3457, 0.8744], ["Si", 0.7848, 0.0611, 0.9469], ["Si", 0.0045, 0.2659, 0.7185], ["Si", 0.7709, 0.1237, 0.763], ["O", 0.4329, 0.8945, 0.6209], ["N", 0.8606, 0.1563, 0.6453], ["N", 0.7461, 0.5905, 0.9625], ["O", 0.354, 0.0997, 0.7696], ["Si", 0.5324, 0.3736, 0.7119], ["N", 0.001, 0.1225, 0.7028], ["N", 0.5065, 0.8821, 0.7256], ["B", 0.6099, 0.1631, 0.951], ["Si", 0.3925, 0.8616, 0.8122], ["N", 0.0503, 0.4977, 0.9604], ["O", 0.9662, 0.2992, 0.9067], ["N", 0.6114, 0.4888, 0.923], ["N", 0.8066, 0.6125, 0.7691], ["N", 0.9413, 0.9258, 0.6765], ["N", 0.6712, 0.0802, 0.8442], ["Si", 0.8477, 0.4265, 0.6981], ["B", 0.006, 0.2027, 0.9075], ["B", 0.1369, 0.4504, 0.6378], ["Si", 0.1296, 0.6978, 0.6917], ["B", 0.6258, 0.5725, 0.9475], ["N", 0.0488, 0.2534, 0.7994], ["O", 0.2003, 0.3887, 0.9642], ["N", 0.43, 0.0494, 0.7133], ["Si", 0.9515, 0.7757, 0.7847], ["Si", 0.7134, 0.4989, 0.6409], ["B", 0.2921, 0.1218, 0.6487], ["N", 0.7126, 0.4656, 0.7182], ["Si", 0.6356, 0.6944, 0.6412], ["B", 0.1807, 0.496, 0.9567], ["N", 0.2665, 0.7457, 0.6649], ["Si", 0.7753, 0.1372, 0.6764], ["O", 0.3486, 0.6565, 0.7055], ["Si", 0.2185, 0.3386, 0.8125], ["Si", 0.4834, 0.1204, 0.6808], ["Si", 0.1013, 0.0553, 0.6907], ["Si", 0.2227, 0.5946, 0.8452], ["Si", 0.8986, 0.7595, 0.6818], ["Si", 0.5275, 0.5007, 0.8948], ["N", 0.781, 0.1482, 0.7986], ["Si", 0.7265, 0.4519, 0.9412], ["O", 0.1283, 0.2307, 0.8958], ["N", 0.5812, 0.3186, 0.7857], ["N", 0.7831, 0.425, 0.6654], ["N", 0.0592, 0.5176, 0.6271], ["Si", 0.6631, 0.8766, 0.724], ["Si", 0.7326, 0.4746, 0.7929], ["N", 0.6533, 0.3301, 0.6259], ["B", 0.8029, 0.9073, 0.7733], ["Si", 0.8119, 0.2858, 0.9106], ["O", 0.6938, 0.9062, 0.9602], ["B", 0.0444, 0.8585, 0.7308], ["N", 0.0429, 0.9894, 0.9591], ["N", 0.592, 0.5396, 0.625], ["N", 0.8603, 0.4514, 0.9236], ["N", 0.9392, 0.2255, 0.7519], ["B", 0.3675, 0.7791, 0.7176], ["N", 0.1179, 0.3086, 0.6268], ["N", 0.2054, 0.1585, 0.6641], ["B", 0.7936, 0.201, 0.8547], ["B", 0.2502, 0.677, 0.9202], ["N", 0.1408, 0.1783, 0.7596], ["O", 0.0255, 0.0782, 0.6241], ["O", 0.2872, 0.1802, 0.6221], ["N", 0.174, 0.3896, 0.7172], ["O", 0.6179, 0.5651, 0.8669], ["O", 0.8582, 0.4634, 0.808], ["N", 0.8663, 0.8659, 0.7894], ["N", 0.6169, 0.1215, 0.7512], ["O", 0.2447, 0.5041, 0.6565], ["B", 0.3534, 0.008, 0.9594], ["O", 0.0656, 0.5684, 0.8456], ["B", 0.505, 0.3766, 0.8031], ["O", 0.0627, 0.8568, 0.7584], ["O", 0.8722, 0.6208, 0.6235], ["N", 0.2546, 0.5161, 0.8147], ["O", 0.92, 0.2588, 0.8412], ["N", 0.6361, 0.1531, 0.6659], ["B", 0.6898, 0.5486, 0.845], ["O", 0.5012, 0.2738, 0.6849], ["O", 0.516, 0.5958, 0.9572], ["O", 0.0124, 0.5463, 0.7052], ["B", 0.9848, 0.026, 0.9394], ["N", 0.6644, 0.7196, 0.7217], ["O", 0.8972, 0.1677, 0.9691], ["N", 0.8691, 0.2793, 0.6998], ["N", 0.638, 0.2998, 0.9597], ["N", 0.161, 0.9706, 0.7127], ["N", 0.4716, 0.9892, 0.88], ["Si", 0.588, 0.6381, 0.6911], ["N", 0.3379, 0.7377, 0.896], ["B", 0.28, 0.9474, 0.7152], ["O", 0.1098, 0.6333, 0.9181], ["N", 0.9199, 0.7485, 0.7177], ["Si", 0.0341, 0.662, 0.6365], ["B", 0.045, 0.2135, 0.7698], ["Si", 0.3509, 0.6542, 0.671], ["B", 0.523, 0.0197, 0.7306], ["B", 0.9197, 0.2227, 0.8131], ["N", 0.7435, 0.9818, 0.6943], ["O", 0.3892, 0.3557, 0.8852], ["N", 0.4569, 0.5999, 0.9079], ["N", 0.351, 0.7491, 0.7858], ["O", 0.8282, 0.5899, 0.8497], ["N", 0.3576, 0.3272, 0.7967], ["N", 0.9155, 0.0664, 0.9221], ["N", 0.4654, 0.4745, 0.6979], ["Si", 0.7736, 0.628, 0.7352], ["B", 0.3865, 0.849, 0.8742], ["O", 0.3083, 0.118, 0.9596], ["N", 0.5209, 0.6994, 0.665], ["N", 0.7317, 0.2252, 0.8793], ["Si", 0.3058, 0.8773, 0.6408], ["N", 0.018, 0.7166, 0.6694], ["Si", 0.5156, 0.1463, 0.7773], ["B", 0.0069, 0.5315, 0.9347], ["Si", 0.3203, 0.3954, 0.7186], ["N", 0.7075, 0.1477, 0.9329], ["N", 0.5097, 0.0299, 0.8038], ["N", 0.2693, 0.5141, 0.871], ["N", 0.346, 0.7824, 0.8445], ["N", 0.3526, 0.0383, 0.6559], ["B", 0.3027, 0.6243, 0.7967], ["B", 0.164, 0.1906, 0.6358], ["B", 0.3597, 0.6198, 0.8906], ["O", 0.2063, 0.2798, 0.8439], ["N", 0.7282, 0.6535, 0.6681], ["B", 0.977, 0.1784, 0.6325], ["N", 0.2113, 0.886, 0.9612], ["B", 0.8844, 0.0022, 0.6909], ["N", 0.3006, 0.6176, 0.9429], ["B", 0.4269, 0.6067, 0.9366], ["B", 0.6953, 0.2918, 0.6512], ["Si", 0.9548, 0.6023, 0.8287], ["N", 0.7368, 0.9537, 0.7555], ["B", 0.5989, 0.0872, 0.8702], ["N", 0.1552, 0.8164, 0.6219], ["B", 0.1737, 0.9908, 0.9583], ["Si", 0.3027, 0.2183, 0.7659], ["N", 0.033, 0.7466, 0.8103], ["N", 0.3971, 0.3155, 0.7367], ["B", 0.6535, 0.0817, 0.8155], ["N", 0.4892, 0.0347, 0.9618], ["N", 0.6233, 0.4923, 0.818], ["O", 0.7077, 0.8298, 0.6218], ["N", 0.2478, 0.8027, 0.7174]]}, "structure_after_r2scan": {"lattice_angstrom": [[9.567, 5.524, 0.0], [-9.567, 5.524, 0.0], [0.0, 0.0, 47.867]], "sites_fractional": [["Ga", 0.0001, 0.4922, 0.5879], ["Ga", 0.1634, 0.8317, 0.5843], ["Ga", 0.9991, 0.0032, 0.5859], ["Ga", 0.1604, 0.3296, 0.5862], ["Ga", 0.3342, 0.6711, 0.582], ["Ga", 0.331, 0.1678, 0.5841], ["Ga", 0.5107, 0.4994, 0.5884], ["Ga", 0.6718, 0.8293, 0.5846], ["Ga", 0.4898, 0.9845, 0.5874], ["Ga", 0.6599, 0.3245, 0.5878], ["Ga", 0.8334, 0.6587, 0.585], ["Ga", 0.8225, 0.1591, 0.5916], ["N", 0.1647, 0.6627, 0.5715], ["N", 0.3323, 0.0004, 0.5727], ["N", 0.1645, 0.1674, 0.5716], ["N", 0.335, 0.4991, 0.5758], ["N", 0.5049, 0.8297, 0.5713], ["N", 0.4981, 0.3315, 0.5723], ["N", 0.671, 0.6639, 0.5712], ["N", 0.8334, 0.0032, 0.5736], ["N", 0.659, 0.1548, 0.5755], ["N", 0.8331, 0.4911, 0.5727], ["N", 0.9952, 0.8341, 0.5729], ["N", 0.9911, 0.3243, 0.5736], ["Ga", 0.1652, 0.6654, 0.5312], ["Ga", 0.3339, 0.0006, 0.5318], ["Ga", 0.1662, 0.1668, 0.5314], ["Ga", 0.3342, 0.499, 0.5326], ["Ga", 0.5016, 0.8339, 0.531], ["Ga", 0.5006, 0.3339, 0.532], ["Ga", 0.6674, 0.6662, 0.5314], ["Ga", 0.8337, 0.0019, 0.5325], ["Ga", 0.6666, 0.1652, 0.5333], ["Ga", 0.8335, 0.4984, 0.5323], ["Ga", 0.9984, 0.8335, 0.5319], ["Ga", 0.9974, 0.3318, 0.5327], ["N", 0.0, 0.5, 0.5185], ["N", 0.1667, 0.8333, 0.5185], ["N", 0.0, 0.0, 0.5185], ["N", 0.1667, 0.3333, 0.5185], ["N", 0.3333, 0.6667, 0.5185], ["N", 0.3333, 0.1667, 0.5185], ["N", 0.5, 0.5, 0.5185], ["N", 0.6667, 0.8333, 0.5185], ["N", 0.5, 0.0, 0.5185], ["N", 0.6667, 0.3333, 0.5185], ["N", 0.8333, 0.6667, 0.5185], ["N", 0.8333, 0.1667, 0.5185], ["Ga", 0.0, 0.5, 0.4776], ["Ga", 0.1667, 0.8333, 0.4776], ["Ga", 0.0, 0.0, 0.4776], ["Ga", 0.1667, 0.3333, 0.4776], ["Ga", 0.3333, 0.6667, 0.4776], ["Ga", 0.3333, 0.1667, 0.4776], ["Ga", 0.5, 0.5, 0.4776], ["Ga", 0.6667, 0.8333, 0.4776], ["Ga", 0.5, 0.0, 0.4776], ["Ga", 0.6667, 0.3333, 0.4776], ["Ga", 0.8333, 0.6667, 0.4776], ["Ga", 0.8333, 0.1667, 0.4776], ["N", 0.1667, 0.6667, 0.4643], ["N", 0.3333, 1.0, 0.4643], ["N", 0.1667, 0.1667, 0.4643], ["N", 0.3333, 0.5, 0.4643], ["N", 0.5, 0.8333, 0.4643], ["N", 0.5, 0.3333, 0.4643], ["N", 0.6667, 0.6667, 0.4643], ["N", 0.8333, 1.0, 0.4643], ["N", 0.6667, 0.1667, 0.4643], ["N", 0.8333, 0.5, 0.4643], ["N", 0.0, 0.8333, 0.4643], ["N", 1.0, 0.3333, 0.4643], ["Ga", 0.1667, 0.6667, 0.4234], ["Ga", 0.3333, 1.0, 0.4234], ["Ga", 0.1667, 0.1667, 0.4234], ["Ga", 0.3333, 0.5, 0.4234], ["Ga", 0.5, 0.8333, 0.4234], ["Ga", 0.5, 0.3333, 0.4234], ["Ga", 0.6667, 0.6667, 0.4234], ["Ga", 0.8333, 1.0, 0.4234], ["Ga", 0.6667, 0.1667, 0.4234], ["Ga", 0.8333, 0.5, 0.4234], ["Ga", 0.0, 0.8333, 0.4234], ["Ga", 1.0, 0.3333, 0.4234], ["N", 0.0, 0.5, 0.41], ["N", 0.1667, 0.8333, 0.41], ["N", 0.0, 0.0, 0.41], ["N", 0.1667, 0.3333, 0.41], ["N", 0.3333, 0.6667, 0.41], ["N", 0.3333, 0.1667, 0.41], ["N", 0.5, 0.5, 0.41], ["N", 0.6667, 0.8333, 0.41], ["N", 0.5, 0.0, 0.41], ["N", 0.6667, 0.3333, 0.41], ["N", 0.8333, 0.6667, 0.41], ["N", 0.8333, 0.1667, 0.41], ["Ga", 0.0, 0.5, 0.3691], ["Ga", 0.1667, 0.8333, 0.3691], ["Ga", 0.0, 0.0, 0.3691], ["Ga", 0.1667, 0.3333, 0.3691], ["Ga", 0.3333, 0.6667, 0.3691], ["Ga", 0.3333, 0.1667, 0.3691], ["Ga", 0.5, 0.5, 0.3691], ["Ga", 0.6667, 0.8333, 0.3691], ["Ga", 0.5, 0.0, 0.3691], ["Ga", 0.6667, 0.3333, 0.3691], ["Ga", 0.8333, 0.6667, 0.3691], ["Ga", 0.8333, 0.1667, 0.3691], ["N", 0.1667, 0.6667, 0.3557], ["N", 0.3333, 1.0, 0.3557], ["N", 0.1667, 0.1667, 0.3557], ["N", 0.3333, 0.5, 0.3557], ["N", 0.5, 0.8333, 0.3557], ["N", 0.5, 0.3333, 0.3557], ["N", 0.6667, 0.6667, 0.3557], ["N", 0.8333, 1.0, 0.3557], ["N", 0.6667, 0.1667, 0.3557], ["N", 0.8333, 0.5, 0.3557], ["N", 0.0, 0.8333, 0.3557], ["N", 1.0, 0.3333, 0.3557], ["H", 0.3333, 1.0, 0.3344], ["H", 0.1667, 0.1667, 0.3344], ["H", 0.3333, 0.5, 0.3344], ["H", 0.5, 0.8333, 0.3344], ["H", 0.6667, 0.6667, 0.3344], ["H", 0.6667, 0.1667, 0.3344], ["H", 0.8333, 0.5, 0.3344], ["H", 0.0, 0.8333, 0.3344], ["H", 1.0, 0.3333, 0.3344], ["Ga", 0.9996, 0.495, 0.9983], ["Ga", 0.1689, 0.8341, 0.9997], ["Ga", 0.9991, 0.9996, 0.9996], ["Ga", 0.1634, 0.3336, 0.0004], ["Ga", 0.3327, 0.6698, 0.0001], ["Ga", 0.3357, 0.17, 0.0008], ["Ga", 0.5015, 0.5124, 0.0011], ["Ga", 0.6724, 0.8466, 0.9975], ["Ga", 0.5021, 0.005, 0.0004], ["Ga", 0.6652, 0.3323, 0.9982], ["Ga", 0.8243, 0.6592, 0.9984], ["Ga", 0.8415, 0.1711, 0.004], ["N", 0.1673, 0.6681, 0.0127], ["N", 0.3344, 0.0041, 0.015], ["N", 0.1671, 0.1678, 0.0125], ["N", 0.3342, 0.5052, 0.0136], ["N", 0.5003, 0.8352, 0.0117], ["N", 0.4997, 0.341, 0.012], ["N", 0.6671, 0.6772, 0.0129], ["N", 0.8368, 0.9983, 0.015], ["N", 0.6698, 0.1687, 0.0139], ["N", 0.8342, 0.4974, 0.0125], ["N", 0.9964, 0.8286, 0.0117], ["N", 0.0053, 0.339, 0.0157], ["Ga", 0.1664, 0.6667, 0.0539], ["Ga", 0.3333, 0.0002, 0.0548], ["Ga", 0.1663, 0.1667, 0.054], ["Ga", 0.3334, 0.5009, 0.0544], ["Ga", 0.5005, 0.8335, 0.0537], ["Ga", 0.5003, 0.3343, 0.0539], ["Ga", 0.6677, 0.6693, 0.0538], ["Ga", 0.8336, 0.9986, 0.0549], ["Ga", 0.6668, 0.1672, 0.0544], ["Ga", 0.834, 0.4995, 0.0534], ["Ga", 0.9991, 0.8321, 0.0533], ["Ga", 0.0011, 0.3351, 0.0552], ["N", 0.0, 0.5, 0.0676], ["N", 0.1667, 0.8333, 0.0676], ["N", 0.0, 0.0, 0.0676], ["N", 0.1667, 0.3333, 0.0676], ["N", 0.3333, 0.6667, 0.0676], ["N", 0.3333, 0.1667, 0.0676], ["N", 0.5, 0.5, 0.0676], ["N", 0.6667, 0.8333, 0.0676], ["N", 0.5, 0.0, 0.0676], ["N", 0.6667, 0.3333, 0.0676], ["N", 0.8333, 0.6667, 0.0676], ["N", 0.8333, 0.1667, 0.0676], ["Ga", 0.0, 0.5, 0.1085], ["Ga", 0.1667, 0.8333, 0.1085], ["Ga", 0.0, 0.0, 0.1085], ["Ga", 0.1667, 0.3333, 0.1085], ["Ga", 0.3333, 0.6667, 0.1085], ["Ga", 0.3333, 0.1667, 0.1085], ["Ga", 0.5, 0.5, 0.1085], ["Ga", 0.6667, 0.8333, 0.1085], ["Ga", 0.5, 0.0, 0.1085], ["Ga", 0.6667, 0.3333, 0.1085], ["Ga", 0.8333, 0.6667, 0.1085], ["Ga", 0.8333, 0.1667, 0.1085], ["N", 0.1667, 0.6667, 0.1219], ["N", 0.3333, 1.0, 0.1219], ["N", 0.1667, 0.1667, 0.1219], ["N", 0.3333, 0.5, 0.1219], ["N", 0.5, 0.8333, 0.1219], ["N", 0.5, 0.3333, 0.1219], ["N", 0.6667, 0.6667, 0.1219], ["N", 0.8333, 1.0, 0.1219], ["N", 0.6667, 0.1667, 0.1219], ["N", 0.8333, 0.5, 0.1219], ["N", 0.0, 0.8333, 0.1219], ["N", 1.0, 0.3333, 0.1219], ["Ga", 0.1667, 0.6667, 0.1628], ["Ga", 0.3333, 1.0, 0.1628], ["Ga", 0.1667, 0.1667, 0.1628], ["Ga", 0.3333, 0.5, 0.1628], ["Ga", 0.5, 0.8333, 0.1628], ["Ga", 0.5, 0.3333, 0.1628], ["Ga", 0.6667, 0.6667, 0.1628], ["Ga", 0.8333, 1.0, 0.1628], ["Ga", 0.6667, 0.1667, 0.1628], ["Ga", 0.8333, 0.5, 0.1628], ["Ga", 0.0, 0.8333, 0.1628], ["Ga", 1.0, 0.3333, 0.1628], ["N", 0.0, 0.5, 0.1761], ["N", 0.1667, 0.8333, 0.1761], ["N", 0.0, 0.0, 0.1761], ["N", 0.1667, 0.3333, 0.1761], ["N", 0.3333, 0.6667, 0.1761], ["N", 0.3333, 0.1667, 0.1761], ["N", 0.5, 0.5, 0.1761], ["N", 0.6667, 0.8333, 0.1761], ["N", 0.5, 0.0, 0.1761], ["N", 0.6667, 0.3333, 0.1761], ["N", 0.8333, 0.6667, 0.1761], ["N", 0.8333, 0.1667, 0.1761], ["Ga", 0.0, 0.5, 0.217], ["Ga", 0.1667, 0.8333, 0.217], ["Ga", 0.0, 0.0, 0.217], ["Ga", 0.1667, 0.3333, 0.217], ["Ga", 0.3333, 0.6667, 0.217], ["Ga", 0.3333, 0.1667, 0.217], ["Ga", 0.5, 0.5, 0.217], ["Ga", 0.6667, 0.8333, 0.217], ["Ga", 0.5, 0.0, 0.217], ["Ga", 0.6667, 0.3333, 0.217], ["Ga", 0.8333, 0.6667, 0.217], ["Ga", 0.8333, 0.1667, 0.217], ["N", 0.1667, 0.6667, 0.2304], ["N", 0.3333, 1.0, 0.2304], ["N", 0.1667, 0.1667, 0.2304], ["N", 0.3333, 0.5, 0.2304], ["N", 0.5, 0.8333, 0.2304], ["N", 0.5, 0.3333, 0.2304], ["N", 0.6667, 0.6667, 0.2304], ["N", 0.8333, 1.0, 0.2304], ["N", 0.6667, 0.1667, 0.2304], ["N", 0.8333, 0.5, 0.2304], ["N", 0.0, 0.8333, 0.2304], ["N", 1.0, 0.3333, 0.2304], ["H", 0.3333, 1.0, 0.2517], ["H", 0.1667, 0.1667, 0.2517], ["H", 0.3333, 0.5, 0.2517], ["H", 0.5, 0.8333, 0.2517], ["H", 0.6667, 0.6667, 0.2517], ["H", 0.6667, 0.1667, 0.2517], ["H", 0.8333, 0.5, 0.2517], ["H", 0.0, 0.8333, 0.2517], ["H", 1.0, 0.3333, 0.2517], ["Si", 0.2462, 0.3493, 0.8741], ["Si", 0.7877, 0.0619, 0.9462], ["Si", 0.9978, 0.2623, 0.7169], ["Si", 0.7675, 0.1242, 0.7624], ["O", 0.418, 0.8794, 0.6199], ["N", 0.8465, 0.156, 0.638], ["N", 0.7491, 0.5928, 0.9627], ["O", 0.3483, 0.098, 0.7702], ["Si", 0.5265, 0.3692, 0.7116], ["N", 0.9921, 0.1176, 0.7014], ["N", 0.5016, 0.8817, 0.7247], ["B", 0.6142, 0.1673, 0.9507], ["Si", 0.3933, 0.8652, 0.8135], ["N", 0.048, 0.494, 0.9606], ["O", 0.971, 0.3045, 0.9073], ["N", 0.6138, 0.4935, 0.923], ["N", 0.8011, 0.6086, 0.7693], ["N", 0.9349, 0.9203, 0.6757], ["N", 0.6698, 0.0769, 0.8443], ["Si", 0.8406, 0.4219, 0.6975], ["B", 0.0081, 0.2058, 0.9071], ["B", 0.1328, 0.4493, 0.638], ["Si", 0.1214, 0.6935, 0.6925], ["B", 0.6278, 0.5737, 0.9478], ["N", 0.0459, 0.2549, 0.7987], ["O", 0.1991, 0.3864, 0.9639], ["N", 0.4232, 0.0483, 0.7133], ["Si", 0.9436, 0.7741, 0.7848], ["Si", 0.7065, 0.4992, 0.6414], ["B", 0.2875, 0.1174, 0.6488], ["N", 0.7074, 0.46, 0.7178], ["Si", 0.6272, 0.6917, 0.6414], ["B", 0.1797, 0.4947, 0.957], ["N", 0.2573, 0.7406, 0.6651], ["Si", 0.7682, 0.1332, 0.6732], ["O", 0.3414, 0.6532, 0.7059], ["Si", 0.2151, 0.341, 0.812], ["Si", 0.477, 0.1171, 0.6807], ["Si", 0.0934, 0.0493, 0.6906], ["Si", 0.2205, 0.5971, 0.8456], ["Si", 0.8906, 0.7547, 0.6819], ["Si", 0.5249, 0.5023, 0.8951], ["N", 0.7784, 0.1481, 0.7982], ["Si", 0.7299, 0.4564, 0.9404], ["O", 0.1297, 0.2327, 0.8956], ["N", 0.577, 0.318, 0.7858], ["N", 0.7761, 0.4224, 0.665], ["N", 0.0536, 0.5148, 0.6273], ["Si", 0.6572, 0.8768, 0.7224], ["Si", 0.7281, 0.4724, 0.7936], ["N", 0.6434, 0.3303, 0.6257], ["B", 0.7986, 0.9062, 0.7715], ["Si", 0.8158, 0.2892, 0.9098], ["O", 0.6966, 0.9072, 0.9601], ["B", 0.0369, 0.8538, 0.7309], ["N", 0.0456, 0.9924, 0.9586], ["N", 0.5851, 0.5387, 0.6247], ["N", 0.864, 0.4555, 0.9234], ["N", 0.9358, 0.2294, 0.7507], ["B", 0.3621, 0.7777, 0.7175], ["N", 0.1153, 0.3069, 0.6272], ["N", 0.2007, 0.1536, 0.6641], ["B", 0.7925, 0.2, 0.8542], ["B", 0.2561, 0.6875, 0.9221], ["N", 0.1363, 0.1789, 0.7587], ["O", 0.0225, 0.0769, 0.6244], ["O", 0.2842, 0.1785, 0.6222], ["N", 0.1673, 0.3839, 0.7141], ["O", 0.6139, 0.5696, 0.8673], ["O", 0.854, 0.4622, 0.8089], ["N", 0.8567, 0.8631, 0.7886], ["N", 0.6111, 0.1194, 0.751], ["O", 0.2417, 0.5029, 0.6561], ["B", 0.3569, 0.0126, 0.959], ["O", 0.0635, 0.5722, 0.8464], ["B", 0.5004, 0.3767, 0.803], ["O", 0.0554, 0.8534, 0.7584], ["O", 0.8657, 0.6189, 0.6235], ["N", 0.2521, 0.5185, 0.8154], ["O", 0.9181, 0.2597, 0.8406], ["N", 0.6286, 0.1504, 0.6645], ["B", 0.685, 0.5495, 0.8452], ["O", 0.496, 0.2712, 0.6841], ["O", 0.5168, 0.5929, 0.9587], ["O", 0.0042, 0.5411, 0.7056], ["B", 0.9877, 0.028, 0.9384], ["N", 0.658, 0.7192, 0.7208], ["O", 0.8995, 0.164, 0.9692], ["N", 0.8655, 0.2751, 0.6968], ["N", 0.6403, 0.304, 0.9593], ["N", 0.1528, 0.9649, 0.7124], ["N", 0.4715, 0.9918, 0.8812], ["Si", 0.5793, 0.6334, 0.691], ["N", 0.3432, 0.7429, 0.8981], ["B", 0.2731, 0.9443, 0.7152], ["O", 0.115, 0.6428, 0.9202], ["N", 0.9118, 0.7441, 0.7177], ["Si", 0.0266, 0.6579, 0.6372], ["B", 0.0425, 0.2169, 0.7689], ["Si", 0.3437, 0.6511, 0.6716], ["B", 0.5174, 0.0186, 0.7304], ["B", 0.917, 0.2233, 0.8125], ["N", 0.7364, 0.9787, 0.6912], ["O", 0.3877, 0.3573, 0.8857], ["N", 0.4511, 0.5962, 0.9099], ["N", 0.3457, 0.7525, 0.7873], ["O", 0.8223, 0.5879, 0.8506], ["N", 0.3532, 0.3281, 0.7962], ["N", 0.9171, 0.0687, 0.9216], ["N", 0.4591, 0.4698, 0.6977], ["Si", 0.768, 0.6214, 0.7354], ["B", 0.3871, 0.8518, 0.8749], ["O", 0.3107, 0.1226, 0.9592], ["N", 0.513, 0.6959, 0.6651], ["N", 0.7329, 0.2257, 0.8793], ["Si", 0.2969, 0.8708, 0.641], ["N", 0.0095, 0.7105, 0.6698], ["Si", 0.5109, 0.1457, 0.7773], ["B", 0.009, 0.5349, 0.935], ["Si", 0.3112, 0.3855, 0.7176], ["N", 0.7135, 0.1533, 0.9333], ["N", 0.5085, 0.0332, 0.8043], ["N", 0.2688, 0.5186, 0.8721], ["N", 0.3444, 0.7834, 0.8457], ["N", 0.347, 0.0333, 0.6555], ["B", 0.2982, 0.6263, 0.7971], ["B", 0.1628, 0.1875, 0.6362], ["B", 0.3578, 0.621, 0.8921], ["O", 0.2052, 0.2846, 0.8436], ["N", 0.7199, 0.648, 0.6676], ["B", 0.9767, 0.1779, 0.6308], ["N", 0.2156, 0.8911, 0.9614], ["B", 0.8767, 0.9976, 0.6894], ["N", 0.3054, 0.6244, 0.9464], ["B", 0.4262, 0.6055, 0.9383], ["B", 0.6862, 0.291, 0.6507], ["Si", 0.9494, 0.6023, 0.8293], ["N", 0.7358, 0.956, 0.7535], ["B", 0.5982, 0.0847, 0.8701], ["N", 0.1459, 0.8129, 0.6223], ["B", 0.1758, 0.9939, 0.9577], ["Si", 0.2972, 0.2162, 0.7658], ["N", 0.0228, 0.7464, 0.8109], ["N", 0.3906, 0.3096, 0.7362], ["B", 0.6522, 0.0829, 0.8155], ["N", 0.4924, 0.0395, 0.9618], ["N", 0.6192, 0.4914, 0.8185], ["O", 0.699, 0.8273, 0.622], ["N", 0.2414, 0.7998, 0.7177]]}, "definitions": "The barrier for holes is the channel's valence edge less the insulator's, and that for electrons is the insulator's conduction edge less the channel's. By our own rule, the glass's valence edge passes over one filled level for every 20 anions, which in oxides usually puts it 0.2 to 0.7 eV under the highest, and with nitrogen can put it further. Its conduction edge passes over up to as many empty levels that are spread over fewer than ten atoms.", "run_times": ["r²SCAN and HSE06 on the channel's crystal (4 atoms): 11 s on 16 vCPUs (Intel Xeon).", "melt, quench and vibrations of the glass with PET-MAD, 6 runs (138 atoms): 3,521 to 3,657 s each on 4 vCPUs (AMD EPYC).", "r²SCAN relaxation of the glass in the DFT code, with no result, 2 runs: 239 to 408 s each on 16 vCPUs (AMD EPYC, Intel Xeon).", "r²SCAN relaxation of the glass in the DFT code, 4 runs (138 atoms): 131 to 384 s each on 16 vCPUs (AMD EPYC, Intel Xeon).", "levels of the glass in the DFT code, once with HSE06 and twice with dielectric-dependent PBE0, 4 runs (138 atoms): 196 to 480 s each on 16 vCPUs (AMD EPYC, Intel Xeon).", "melt and quench of the insulator on the channel with PET-MAD, 10 runs (317 atoms): 929 to 4,450 s each on 16 vCPUs (AMD EPYC, Intel Xeon).", "r²SCAN relaxation of the stack in the DFT code, 10 runs (407 atoms): 324 to 1,122 s each on 16 vCPUs (AMD EPYC, Intel Xeon)."]}